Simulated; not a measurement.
{"formula": "SbAsSe3", "space_group": "Pnma", "property": "point defect", "of": {"defect": "Te on Sb's site"}, "method": {"name": "HSE06 supercell at one k-point, with the atoms held where r²SCAN+rVV10 left them after a search in PBEsol, and corrected for its size", "program": "VASP 6.6.1, with our DFT code for the band gap and the permittivities, and pydefect 0.10.1 for the correction"}, "notes": ["Charges from +1 to −1 were calculated, in a supercell of 60 atoms whose images lie 9.6 Å apart. There, at one mean-value k-point, away from Γ, VASP relaxed eleven defect structures with PBEsol, and then, with r²SCAN+rVV10, the best at each charge that the defect held. A relaxation stops, often at its first step in the second functional, once it is predicted to gain under 4 meV more in the first or 8 meV in the second, and that gain is counted. One that runs out of steps may have up to 50 meV left. The size correction (after Kumagai and Oba) uses a static permittivity of 23 to 132 by axis.", "Only the nearest neighbours are listed, so longer bonds may be left out.", "The remaining notes are on the crystal's structure and ground state.", "Without spin–orbit coupling, a narrow gap in r²SCAN+rVV10 of a compound of Sb, Te, Hg or Tl can be too wide as well as too narrow."], "values": {"host_band_gap_eV": 0.93, "stable_charges": [1, -1], "transition_levels": [{"charges": "+1/-1", "above_valence_band_eV": 0.7, "below_conduction_band_eV": 0.23}]}, "structure": {"cell": {"a": 9.62, "b": 3.872, "c": 13.866}, "sites": [["Sb", "4c", 0.0293, 0.25, 0.1361], ["As", "4c", 0.1468, 0.25, 0.555], ["Se", "4c", 0.1656, 0.25, 0.9725], ["Se", "4c", 0.2991, 0.25, 0.7099], ["Se", "4c", 0.5023, 0.25, 0.1199]], "relaxed_in": "r²SCAN+rVV10", "starting_structure": "a calculated one from the Alexandria database"}, "ground_state": {"method": "r²SCAN+rVV10", "program": "our DFT code", "energy_above_hull_meV_per_atom": 14, "magnetic_order": "none"}, "notes_on_the_results": {"notes": ["VASP then ran HSE06 on three of the defect's structures and on the perfect cell, with the atoms held. Those are the states that were stable in r²SCAN or might become so, and the hybrid hasn't tested any other charge. The valence-band top is the perfect cell's highest level, moved by r²SCAN's step from its k-point to the true top, and the gap of 0.9 eV is HSE06's by our DFT code. These values leave out spin–orbit coupling, which narrows the ground state's gap by 0.03 eV.", "As the Fermi level rises through the gap, the defect's charge goes from +1 to −1. (+1/−1) lies 0.70 eV above the valence-band top and 0.23 eV below the conduction-band bottom. It takes more than one electron at once (negative U), and there the charge 0 lies 0.23 eV higher by a hydrogen-like estimate.", "Counting from the valence-band top, the study from r²SCAN+rVV10's energies, in the same gap, has (+1/−1) at 0.64 eV.", "At a charge of +1, it has 5 Se at 2.58 to 3.03 Å, where Sb had 5 Se at 2.62 to 3.09 Å. At a charge of −1, it has 5 Se at 2.75 to 3.33 Å, where Sb had 5 Se at 2.62 to 3.09 Å, and lies 0.3 Å off the site."], "on_the_method": {"known_error": "Twenty donors' levels were 0.13 eV from measured ones on average, but the eight deeper than 0.1 eV were 0.3 off and the worst 1.2."}}, "run_times": {"this_property": ["Our DFT code, r²SCAN single point, 2 runs (20 atoms): 14 s (20 k-points) and 42 s (72 k-points) on 4 vCPUs.", "Our DFT code, r²SCAN single point with band energies (20 atoms, 48 k-points, bands at 75 k-points): 3 s on one H100 GPU.", "Our DFT code, r²SCAN single point with band energies, 4 runs (20 atoms, 48 k-points): from 17 s (bands at 17 k-points) to 67 s (bands at 24 k-points) on 4 vCPUs, summing to 2.1 min.", "Our DFT code, HSE06 single point with band energies (20 atoms, 32 k-points, bands at 9 k-points): 10 min on 32 vCPUs (Intel Xeon).", "Our DFT code, r²SCAN single point with band energies (20 atoms, 48 k-points, bands at 4 k-points): 35 s on 4 vCPUs (Intel Xeon 6975P-C).", "Our DFT code, r²SCAN DFPT Γ-point phonons, permittivity and Born charges with their ground state (20 atoms, 72 k-points, further k-points of its own for the field's response): 14 s on one H100 GPU.", "pydefect, finite-size charge corrections, 12 runs: 2 to 3 s each on 4 vCPUs (AMD EPYC), summing to 28 s.", "Its runs, timed or not, include those on the perfect crystal, and the semilocal search for the defect's structures."]}}